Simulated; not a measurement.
{"step": "CH2CN* → CH2* + CN*", "face": "HfN(100)", "about": "Part of a network of reactions for the thermal atomic layer deposition of HfN on itself. The slab was cut from the crystal at rev-vdW-DF2's lattice (a = 4.529 Å), and is 6.9 Å thick, with its lowest 50% of atoms held and Hf and N outermost. In rev-vdW-DF2 it had the lowest surface energy of 6 endings with the film's own formula, of 6 low-index faces that aren't polar, each in its smallest cell. In rev-vdW-DF2's tests of this slab with Cl, CO and an adatom, a finer k-mesh than the energies' moved an energy of adsorption by up to 0.02 eV (1.1%), a wider cell (where the site was the same) by 0.01 eV (0.6%), and more held layers by 0.07 eV (3.0%), where the percentages are of those energies' mean size. Its low work function can bring the program's warning of density in the vacuum, but 7.5 Å more vacuum moved the energies of NH₃, NH₂ and Br by at most 0.001 eV (0.1% of their binding). Vibrations are taken on a rigid slab, so by the reduced mass the stretch of a bond to one of its N, other than H's, can be a quarter or more too low.", "method": "Plane-wave PAW DFT in our DFT code. rev-vdW-DF2 made the structures and vibrations, from starts that learned potentials proposed, and r²SCAN+rVV10, optB88-vdW and RPBE are single points on those structures. optB88-vdW is close kin to rev-vdW-DF2, so their agreement shows little, and RPBE has no dispersion, so it binds large fragments too weakly. A star marks what is adsorbed. Each fragment is alone in its cell on a clean face, where a film that grows is crowded and rough. Energies are electronic, with no zero-point energy unless they say so. The slab is Hf40N40, with its lowest 40 atoms held, in a cell of 1.03 nm² by 22.5 Å, with a dipole correction. Its k-mesh is 2×2 shifted for structures and 3×3 for energies, which are extrapolated from a Gaussian smearing of 0.2 eV. Each energy had a search for lower electronic states. rev-vdW-DF2's also tested for a magnet, and the other methods have spin only where it found one. Wavenumbers are with the slab held still, so by the reduced mass the stretch of a bond to one of its atoms is too low, by up to about half where that atom is much the lighter. Reactants and products are each at their lowest found, and apart, from runs that aren't among those timed here. Atoms count as bonded within 1.22 times the sum of their covalent radii plus 0.1 Å, and hollows of different stacking aren't told apart.", "search": "The learned potential PET-MAD began 18 scans and 40 guesses with the bonds half made, and refined the lowest, which it also tried at 24 other places. Another learned potential climbed from 32 copies of the lowest tops. DFT tried 1 of the lowest paths, and a lower one may exist. Moves between sites and conformers are taken to be faster than the step. One calculator jumped between all these structures, which is the likely cause of any warning on its trajectory's energy.", "known_errors": ["Against 15 barriers of small molecules on Ru, Rh, Ir and NiAl, derived from measurements (three are those of functionals that match molecular beams, one of them RPBE), the mean absolute error was 0.41 eV (46% of the mean size) in rev-vdW-DF2, 0.50 (55%) in r²SCAN+rVV10, 0.35 (39%) in optB88-vdW and 0.16 (18%) in RPBE. On average rev-vdW-DF2 put the 7 from the gas 0.56 eV (77%) too low, the 5 splittings on the surface 0.29 eV (31%) too low and the 3 recombinations 0.28 eV (22%) too high. In rev-vdW-DF2, 29 differences between them of over 0.2 eV (0.87 on average) were 58% off, and 86% had the right sign. So rev-vdW-DF2 missed our pass mark (0.2 eV and 25%, with differences under 50% off and 85% right in sign). RPBE met it. Trends between faces are barely tested. No measured case had a halogen, a precursor or a large ligand, or was on Mo or a silicide.", "A random 162 steps were searched again on PET-MAD alone, about three times as hard and from another seed. In rev-vdW-DF2 its top was over 0.1 eV lower (about 14% of a typical barrier) in 24, and that much higher in 11. Only 10 of the lower ones were converged saddles that lead to the products, and those were at most 0.5 eV lower.", "As a test of the program alone, VASP made r²SCAN+rVV10 single points on the same structures for 1099 steps of smaller fragments without spin. Its barriers differed from our DFT code's by a mean 0.004 eV (0.6% of their mean size), and by at most 0.03."], "outcome": "The top is a saddle that was converged on DFT's forces, with a negative curvature along its mode. DFT relaxations from its two sides gave the structures before and after it. Those could stop at 0.05 eV/Å, so either may be a shelf and no true minimum.", "top_above_the_reactants_eV": {"rev-vdW-DF2": 1.57, "r²SCAN+rVV10": 1.45, "optB88-vdW": 1.5, "RPBE": 1.64, "range": "0.19 eV, 12% of their mean size (0.12 eV without RPBE)"}, "reaction_energy_eV": {"rev-vdW-DF2": 0.77, "r²SCAN+rVV10": 0.5, "optB88-vdW": 0.63, "RPBE": 0.73, "range": "0.27 eV, 41% of their mean size (0.27 eV without RPBE)", "signs": "agree"}, "rates": {"about": "By transition-state theory, at kT/h over the highest in free energy of the top and the two sides, with no tunnelling, diffusion or count of equivalent paths. Where two fragments meet, a constant is per site, and is to be multiplied by both coverages. The adsorbate's atoms vibrate harmonically on a rigid slab, with imaginary modes and those under 50 cm⁻¹ raised to that, which understates the entropy of what is loosely bound.", "°C": [200, 300, 400], "forward": {"rev-vdW-DF2_zero_point_change_to_the_top_eV": -0.09, "rev-vdW-DF2_prefactor_over_the_top_at_300_°C_per_s": "2.9e+12", "log10_rate_constant_per_s": {"rev-vdW-DF2": [-3.4, -0.6, 1.4], "r²SCAN+rVV10": [-2.0, 0.5, 2.3], "optB88-vdW": [-2.6, 0.1, 2.0], "RPBE": [-4.1, -1.2, 0.9], "range": [2.1, 1.7, 1.4], "range_without_RPBE": [1.4, 1.1, 0.9]}}, "backward": {"rev-vdW-DF2_zero_point_change_to_the_top_eV": 0.01, "rev-vdW-DF2_prefactor_over_the_top_at_300_°C_per_s": "3.3e+12", "log10_rate_constant_per_s": {"rev-vdW-DF2": [3.9, 5.4, 6.4], "r²SCAN+rVV10": [2.3, 4.1, 5.3], "optB88-vdW": [3.1, 4.8, 5.9], "RPBE": [2.7, 4.4, 5.6], "range": [1.6, 1.3, 1.1], "range_without_RPBE": [1.6, 1.3, 1.1]}}}, "in_rev-vdW-DF2": {"apart": {"CH2CN*": "C to 1 Hf; N to 1 Hf", "CH2*": "C to 2 Hf", "CN*": "C to 2 Hf; N to 1 Hf"}, "along_the_path": {"before": {"eV_against_the_top_on_the_structures_mesh": -0.89, "parting_C1–C4_Å": 1.41, "bonded": "C to 1 Hf (×2); N to 2 Hf"}, "top": {"eV_against_the_top_on_the_structures_mesh": 0.0, "parting_C1–C4_Å": 1.92, "bonded": "C to 2 Hf (×2); N to 1 Hf"}, "after": {"eV_against_the_top_on_the_structures_mesh": -0.47, "parting_C1–C4_Å": 2.78, "bonded": "C to 2 Hf (×2); N to 1 Hf"}}, "at_the_top": {"bonds_to_the_slab_Å": {"C1–Hf(s)": [2.31, 2.64], "C4–Hf(s)": [2.23, 2.52], "N5–Hf(s)": [2.19]}, "own_bonds_Å": {"C1–H2": 1.1, "C1–H3": 1.1, "C1–C4": 1.92, "C4–N5": 1.23}, "bader_charge_e": -1.57, "bader_charges_e": {"C1": -0.61, "H2": -0.02, "H3": 0.02, "C4": 0.41, "N5": -1.37}, "work_function_eV": {"clean": 2.87, "with_it": 3.65}, "d_band_centre_of_the_bonded_atoms_when_clean_eV": 1.44, "largest_move_of_a_slab_atom_Å": 0.29, "wavenumbers_cm-1": "359i 163 182 246 332 385 396 493 516 834 872 1303 1630 2928 3007", "structure_Å": "C1 0.00 0.00 2.03; H2 -0.58 0.72 2.64; H3 0.63 -0.59 2.71; C4 -1.14 -1.54 1.87; N5 -0.82 -2.68 2.22; Hf(s) 1.14 0.60 0.12; Hf(s) -1.75 -0.35 0.09; Hf(s) -0.82 -3.34 0.14"}}, "run_times": ["a search for a fragment's poses with the learned potential PET-MAD (85 atoms): 316 s on 16 vCPUs (AMD EPYC).", "a search for a step's saddles with the learned potential PET-MAD (85 atoms): 464 s on 16 vCPUs (Intel Xeon).", "rev-vdW-DF2 search for a saddle and its ends in our DFT code, with the learned potential PET-MAD choosing the steps (85 atoms): 772 s on 16 vCPUs (AMD EPYC).", "rev-vdW-DF2 relaxation of a slab in our DFT code (80 atoms): 41 s on 16 vCPUs (AMD EPYC).", "rev-vdW-DF2 single point on a slab in our DFT code, with a search for lower electronic states, 3 runs (80 to 85 atoms): 29 to 457 s each on 16 vCPUs (AMD EPYC).", "r²SCAN+rVV10 single point on a slab in our DFT code, with a search for lower electronic states, 2 runs (80 to 85 atoms): 197 to 399 s each on 16 vCPUs (AMD EPYC, Intel Xeon).", "optB88-vdW single point on a slab in our DFT code, with a search for lower electronic states, 2 runs (80 to 85 atoms): 71 to 164 s each on 16 vCPUs (AMD EPYC, Intel Xeon).", "RPBE single point on a slab in our DFT code, with a search for lower electronic states, 2 runs (80 to 85 atoms): 51 to 74 s each on 16 vCPUs (AMD EPYC, Intel Xeon).", "searches for saddles and their ends with a learned potential, and not DFT (85 atoms): 19 s on one shared H100.", "rev-vdW-DF2 force constants of an adsorbate by finite differences in our DFT code (85 atoms): 537 s on 16 vCPUs (AMD EPYC)."]}